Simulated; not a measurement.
{"formula": "InF3", "space_group": "R-3c", "property": "point defect", "of": {"defect": "F vacancy"}, "method": {"name": "HSE06 supercell at one k-point, with the atoms held where r²SCAN left them after a search in PBEsol, and corrected for its size", "program": "VASP 6.6.1, with our DFT code for the band gap and the permittivities, and pydefect 0.10.1 for the correction", "known_error": "Seven anion vacancies' levels were 0.5 eV from measured ones on average."}, "notes": ["Charges from +1 to −1 were calculated, in a supercell of 64 atoms whose images lie 10.6 Å apart. There, at one mean-value k-point, away from Γ, VASP relaxed seven defect structures with PBEsol, and then, with r²SCAN, the best at each charge that the defect held. A relaxation stops, often at its first step in the second functional, once it is predicted to gain under 4 meV more in the first or 8 meV in the second, and that gain is counted. One that runs out of steps may have up to 50 meV left. The size correction (after Kumagai and Oba) uses a static permittivity of 5.8 to 6.5 by axis.", "The remaining notes are on the crystal's structure and ground state.", "The gap of a halide in r²SCAN is typically 25 to 35% too narrow, by our tests."], "caution": "Some of these results are doubtful; see the notes after them.", "structure": {"cell": {"a": 5.294, "c": 14.604}, "sites": [["In", "6b", 0, 0, 0], ["F", "18e", 0.3667, 0, 0.25]], "relaxed_in": "r²SCAN", "starting_structure": "a measured one from the Crystallography Open Database"}, "values": {"host_band_gap_eV": 6.45, "stable_charges": [1, -1], "transition_levels": [{"charges": "+1/-1", "above_valence_band_eV": 5.45, "below_conduction_band_eV": 1.01}]}, "ground_state": {"method": "r²SCAN", "program": "our DFT code", "energy_above_hull_meV_per_atom": 0, "magnetic_order": "none"}, "notes_on_the_results": {"notes": ["VASP then ran HSE06 on three of the defect's structures and on the perfect cell, with the atoms held. Those are the states that were stable in r²SCAN or might become so, and the hybrid hasn't tested any other charge. The valence-band top is the perfect cell's highest level, moved by r²SCAN's step from its k-point to the true top, and the gap of 6.5 eV is HSE06's by our DFT code.", "As the Fermi level rises through the gap, the defect's charge goes from +1 to −1. (+1/−1) lies 5.45 eV above the valence-band top and 1.01 eV below the conduction-band bottom. It takes more than one electron at once (negative U), and there the charge 0 lies 0.26 eV higher.", "Counting from the valence-band top, the study from r²SCAN's energies, in the same gap, has (+1/−1) at 5.34 eV.", "At a charge of +1, its 2 nearest In (at first 2.08 Å away) move about 0.3 Å outwards. At a charge of −1, its 2 nearest In (at first 2.08 Å away) move about 0.5 Å inwards.", "HSE06 often makes so wide a gap too narrow, by a few tenths of an eV or, in the widest, by over 2 eV, so levels may lie further from one edge or both than is given, and one just inside the true gap may be missed."]}, "run_times": {"this_property": ["Our DFT code, r²SCAN single point (8 atoms, 108 k-points): 9 s on 4 vCPUs (Intel Xeon Platinum 8375C).", "Our DFT code, HSE06 single point with band energies (8 atoms, 50 k-points, bands at 2 k-points): 12 s on 16 vCPUs (AMD EPYC).", "Our DFT code, r²SCAN single point with band energies (8 atoms, 196 k-points, bands at 4 k-points): 7 s on 4 vCPUs (AMD EPYC).", "Our DFT code, r²SCAN DFPT Γ-point phonons, permittivity and Born charges with their ground state (8 atoms, 108 k-points, further k-points of its own for the field's response): 16 s on 16 vCPUs (AMD EPYC).", "pydefect, finite-size charge corrections, 8 runs: 2 to 3 s each on 4 vCPUs (AMD EPYC), summing to 17 s.", "Its runs, timed or not, include those on the perfect crystal, and the semilocal search for the defect's structures."]}}